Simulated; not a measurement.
{"formula": "IBr", "space_group": "Cmcm", "property": "band gap", "method": {"name": "HSE06, without phonons or spin–orbit coupling, but for the values that name the coupling", "program": "dft", "known_error": "In our tests on 150 semiconductors to which it gave 1 to 4 eV, HSE06 missed the measured gap by 0.3 eV on average, and was up to about 1 eV too narrow in ionic ones."}, "notes": ["HSE06's band edges were sought on its k-mesh, at points where the ground state's bands lie at or near their edges, and where its own levels pointed to a narrower gap. So a place that symmetry doesn't fix is usually taken from those bands, and is only rough.", "The change that spin–orbit coupling makes to the gap is from HSE06 made self-consistent with it.", "Coordinates of k are in the reciprocal axes of the conventional cell."], "values": {"band_gap_eV": 2.28, "gap_type": "indirect", "valence_top_at": "zone-boundary point k = (0.5, 0.5, 0.5)", "conduction_bottom_at": "near k = (0, 0.2, 0)", "least_direct_gap_eV": 2.45, "least_direct_gap_at": "near k = (0, 0.2, 0)", "band_gap_with_spin_orbit_eV": 2.23, "least_direct_gap_with_spin_orbit_eV": 2.35}, "structure": {"cell": {"a": 6.885, "b": 4.889, "c": 8.668}, "sites": [["I", "4a", 0, 0, 0], ["Br", "4c", 0, 0.3367, 0.25]], "relaxed_in": "r²SCAN+rVV10", "starting_structure": "a calculated one from the Alexandria database"}, "ground_state": {"method": "r²SCAN+rVV10", "program": "dft", "energy_above_hull_meV_per_atom": 0, "band_gap_eV": 1.63, "band_gap_with_spin_orbit_eV": 1.58, "magnetic_order": "none"}, "run_times": {"this_property": ["HSE06 single point with band energies, 2 runs (4 atoms): 6 s (32 k-points, bands at 2 k-points) and 11 s (72 k-points, bands at 7 k-points) on 16 vCPUs (AMD EPYC).", "HSE06+SOC single point with band energies (4 atoms, 32 k-points, bands at 2 k-points): 25 s on 16 vCPUs (AMD EPYC).", "Together these used 11 vCPU-minutes."]}}